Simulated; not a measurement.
{"formula": "Ba2Ca2Sb2S", "space_group": "I4/mmm", "property": "effective masses", "method": {"name": "r²SCAN+rVV10 without spin–orbit coupling or phonons, as the bare bands' conductivity masses, averaged over each edge's carriers at 300 K", "program": "The DFT code and BoltzTraP2 26.3.1", "known_error": "In our tests against HSE06 with spin–orbit coupling, r²SCAN's mean masses were 8% off for the electrons of 12 semiconductors and 13% off for the holes of nine, which were mostly too light."}, "notes": ["A carrier's mass is the harmonic mean over directions.", "The distance to the next band is the least at one k-point, among the states within 0.1 eV of the edge.", "Spin–orbit coupling on its heavy atoms can change the masses markedly.", "Coordinates of k are in the reciprocal axes of the conventional cell.", "The remaining notes are on the crystal's structure and ground state.", "Without spin–orbit coupling, a narrow gap in r²SCAN+rVV10 of a compound of Sb, Te, Hg or Tl can be too wide as well as too narrow.", "With spin–orbit coupling a gap in r²SCAN+rVV10 is usually too narrow, so it needn't be nearer the real one than the gap without."], "values": {"electron_mass_mₑ": 0.28, "electron_masses_by_direction_mₑ": {"in the ab plane": 0.2, "along c": 1.3}, "electron_density_of_states_mass_mₑ": 0.34, "effective_density_of_conduction_states_at_300_K_per_cm3": 5e+18, "conduction_bottom_at": "zone-boundary point k = (0, 0, 1)", "distance_to_the_next_conduction_band_eV": 0.73, "hole_mass_mₑ": 0.53, "hole_masses_by_direction_mₑ": {"in the ab plane": 0.6, "along c": 0.43}, "hole_density_of_states_mass_mₑ": 2.0, "effective_density_of_valence_states_at_300_K_per_cm3": 6.8e+19, "valence_top_at": "near k = (0.07, 0.07, 0)", "distance_to_the_next_valence_band_eV": 0.0}, "structure": {"cell": {"a": 5.221, "c": 17.949}, "sites": [["Ba", "4e", 0, 0, 0.1742], ["Ca", "4c", 0, 0.5, 0], ["Sb", "4e", 0, 0, 0.3738], ["S", "2a", 0, 0, 0]], "relaxed_in": "r²SCAN+rVV10", "starting_structure": "a calculated one from the Alexandria database"}, "ground_state": {"method": "r²SCAN+rVV10", "program": "dft", "energy_above_hull_meV_per_atom": 0, "magnetic_order": "none"}, "notes_on_the_results": {"notes": ["The valence band comes within 0.02 eV of its top at the zone-boundary point k = (0, 0, 1) too."]}, "run_times": {"this_property": ["r²SCAN+rVV10 single point with band energies, 3 runs (7 atoms, 100 k-points): from 12 s (bands at 30 k-points) to 17 s (bands at 75 k-points) on 4 vCPUs (AMD EPYC), summing to 41 s.", "r²SCAN+rVV10 single point with band energies, 4 runs (7 atoms, 100 k-points): from 7 s (bands at 246 k-points) to 12 s (bands at 320 k-points) on 16 vCPUs (AMD EPYC), summing to 39 s.", "BoltzTraP2, band interpolation and Boltzmann transport (7 atoms, 4 bands, 492 irreducible k-points): 10 s on 4 vCPUs (Intel Xeon).", "Together these used 14 vCPU-minutes."]}}